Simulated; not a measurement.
{"formula": "Co3Sb4O6F6", "space_group": "R3", "property": "shifts of the vibrations at Γ with pressure", "method": {"name": "harmonic modes at Γ, from force constants by displacements in r²SCAN+U, in cells with 2% less and more volume, with the shape and atoms relaxed, in the same magnetic order", "program": "The DFT code, with our own scripts for the modes and their slopes", "known_error": "We haven't tested a magnet's slopes against measurement, but in 14 insulators without moments, half of 62 measured slopes, all under 10 cm⁻¹ per GPa, were met within 0.4."}, "notes": ["A Grüneisen parameter is −d ln ν/d ln V, and a slope is that times the frequency over the bulk modulus, both at zero pressure and 0 K.", "Under 50 cm⁻¹ neither a Grüneisen parameter nor a slope counts as a value, since a small error in the forces can change them much.", "In our tests, two codes' Grüneisen parameters differed by up to 0.15 for lines above 170 cm⁻¹, and mostly by up to 0.4 for those from 90 to 150, and none under 90 was compared. For a line near 90 cm⁻¹ that pressure softens fast, they were −5.9 and −4.4.", "Polar modes are taken at their transverse frequencies.", "The values leave out spin–orbit coupling.", "The remaining notes are on the crystal's structure and ground state.", "In our tests on oxides, the gap in r²SCAN with a U missed measured ones by 0.5 eV on average, and was about as often too wide as too narrow.", "r²SCAN+U can choose the wrong magnetic order, or give one to a crystal that really has none.", "With a U, an order of the d orbitals can distort a crystal far more than it really does."], "values": {"highest_mode_slope_cm-1_per_GPa": 3.2, "highest_mode_gruneisen_parameter": 0.32, "least_gruneisen_parameter_of_modes_from_50_cm-1": 0.1, "modes": [{"frequency_cm-1": 25, "symmetry": "E", "allowed_in": "Raman and infrared", "gruneisen_parameter": null, "slope_cm-1_per_GPa": null, "kinetic_energy_and_motion": "F 52%, Sb 36%"}, {"frequency_cm-1": 59, "symmetry": "A", "allowed_in": "Raman and infrared", "gruneisen_parameter": 4.2, "slope_cm-1_per_GPa": 3.5, "kinetic_energy_and_motion": "Sb 63%, F 23%"}, {"frequency_cm-1": 102, "symmetry": "E", "allowed_in": "Raman and infrared", "gruneisen_parameter": 0.9, "slope_cm-1_per_GPa": 1.4, "kinetic_energy_and_motion": "F 41%, Sb 33%, Co 24%"}, {"frequency_cm-1": 105, "symmetry": "E", "allowed_in": "Raman and infrared", "gruneisen_parameter": 0.3, "slope_cm-1_per_GPa": 0.4, "kinetic_energy_and_motion": "Sb 52%, F 41%"}, {"frequency_cm-1": 108, "symmetry": "A", "allowed_in": "Raman and infrared", "gruneisen_parameter": 1.4, "slope_cm-1_per_GPa": 2.2, "kinetic_energy_and_motion": "F 46%, Sb 31%, Co 22%"}, {"frequency_cm-1": 121, "symmetry": "A", "allowed_in": "Raman and infrared", "gruneisen_parameter": 2.2, "slope_cm-1_per_GPa": 3.7, "kinetic_energy_and_motion": "F 69%, Sb 24%"}, {"frequency_cm-1": 136, "symmetry": "A", "allowed_in": "Raman and infrared", "gruneisen_parameter": 0.3, "slope_cm-1_per_GPa": 0.6, "kinetic_energy_and_motion": "F 68%, Co 18%"}, {"frequency_cm-1": 143, "symmetry": "E", "allowed_in": "Raman and infrared", "gruneisen_parameter": 0.1, "slope_cm-1_per_GPa": 0.2, "kinetic_energy_and_motion": "F 56%, Co 29%"}, {"frequency_cm-1": 156, "symmetry": "A", "allowed_in": "Raman and infrared", "gruneisen_parameter": 0.3, "slope_cm-1_per_GPa": 0.6, "kinetic_energy_and_motion": "Sb 38%, F 31%, Co 27%"}, {"frequency_cm-1": 157, "symmetry": "E", "allowed_in": "Raman and infrared", "gruneisen_parameter": 0.9, "slope_cm-1_per_GPa": 2.1, "kinetic_energy_and_motion": "F 51%, Sb 24%, Co 22%"}, {"frequency_cm-1": 165, "symmetry": "E", "allowed_in": "Raman and infrared", "gruneisen_parameter": 0.4, "slope_cm-1_per_GPa": 1.0, "kinetic_energy_and_motion": "F 53%, Co 22%, Sb 22%"}, {"frequency_cm-1": 171, "symmetry": "A", "allowed_in": "Raman and infrared", "gruneisen_parameter": 0.4, "slope_cm-1_per_GPa": 1.0, "kinetic_energy_and_motion": "F 66%, Co 28%"}, {"frequency_cm-1": 175, "symmetry": "A", "allowed_in": "Raman and infrared", "gruneisen_parameter": 0.2, "slope_cm-1_per_GPa": 0.5, "kinetic_energy_and_motion": "F 70%"}, {"frequency_cm-1": 179, "symmetry": "E", "allowed_in": "Raman and infrared", "gruneisen_parameter": 0.57, "slope_cm-1_per_GPa": 1.4, "kinetic_energy_and_motion": "Sb 45%, F 40%"}, {"frequency_cm-1": 185, "symmetry": "E", "allowed_in": "Raman and infrared", "gruneisen_parameter": 0.74, "slope_cm-1_per_GPa": 1.9, "kinetic_energy_and_motion": "Sb 49%, F 38%"}, {"frequency_cm-1": 197, "symmetry": "E", "allowed_in": "Raman and infrared", "gruneisen_parameter": 0.4, "slope_cm-1_per_GPa": 1.1, "kinetic_energy_and_motion": "O 74%"}, {"frequency_cm-1": 198, "symmetry": "A", "allowed_in": "Raman and infrared", "gruneisen_parameter": 0.5, "slope_cm-1_per_GPa": 1.4, "kinetic_energy_and_motion": "O 65%, Co 19%"}, {"frequency_cm-1": 249, "symmetry": "A", "allowed_in": "Raman and infrared", "gruneisen_parameter": 0.24, "slope_cm-1_per_GPa": 0.8, "kinetic_energy_and_motion": "Sb 66%, Co 24%"}, {"frequency_cm-1": 251, "symmetry": "A", "allowed_in": "Raman and infrared", "gruneisen_parameter": 0.54, "slope_cm-1_per_GPa": 1.9, "kinetic_energy_and_motion": "Sb 41%, Co 34%, O 22%"}, {"frequency_cm-1": 258, "symmetry": "E", "allowed_in": "Raman and infrared", "gruneisen_parameter": 0.7, "slope_cm-1_per_GPa": 2.5, "kinetic_energy_and_motion": "Co 59%, O 23%"}, {"frequency_cm-1": 271, "symmetry": "A", "allowed_in": "Raman and infrared", "gruneisen_parameter": 0.94, "slope_cm-1_per_GPa": 3.6, "kinetic_energy_and_motion": "Co 53%, O 27%, F 16%"}, {"frequency_cm-1": 271, "symmetry": "E", "allowed_in": "Raman and infrared", "gruneisen_parameter": 0.9, "slope_cm-1_per_GPa": 3.5, "kinetic_energy_and_motion": "Co 72%"}, {"frequency_cm-1": 294, "symmetry": "A", "allowed_in": "Raman and infrared", "gruneisen_parameter": 1.05, "slope_cm-1_per_GPa": 4.3, "kinetic_energy_and_motion": "F 38%, Sb 25%, Co 19%; stretches Co–F"}, {"frequency_cm-1": 301, "symmetry": "E", "allowed_in": "Raman and infrared", "gruneisen_parameter": 0.35, "slope_cm-1_per_GPa": 1.5, "kinetic_energy_and_motion": "O 54%, Sb 30%"}, {"frequency_cm-1": 308, "symmetry": "A", "allowed_in": "Raman and infrared", "gruneisen_parameter": 1.65, "slope_cm-1_per_GPa": 7.2, "kinetic_energy_and_motion": "F 59%, O 31%; stretches Co–F"}, {"frequency_cm-1": 340, "symmetry": "E", "allowed_in": "Raman and infrared", "gruneisen_parameter": 1.36, "slope_cm-1_per_GPa": 6.5, "kinetic_energy_and_motion": "F 63%, O 33%; stretches Co–F"}, {"frequency_cm-1": 395, "symmetry": "E", "allowed_in": "Raman and infrared", "gruneisen_parameter": 1.93, "slope_cm-1_per_GPa": 10.7, "kinetic_energy_and_motion": "F 75%; stretches Co–F"}, {"frequency_cm-1": 399, "symmetry": "A", "allowed_in": "Raman and infrared", "gruneisen_parameter": 2.05, "slope_cm-1_per_GPa": 11.5, "kinetic_energy_and_motion": "F 83%, Co 16%; stretches Co–F"}, {"frequency_cm-1": 482, "symmetry": "A", "allowed_in": "Raman and infrared", "gruneisen_parameter": 1.12, "slope_cm-1_per_GPa": 7.6, "kinetic_energy_and_motion": "O 91%"}, {"frequency_cm-1": 483, "symmetry": "E", "allowed_in": "Raman and infrared", "gruneisen_parameter": 1.17, "slope_cm-1_per_GPa": 8.0, "kinetic_energy_and_motion": "O 89%"}, {"frequency_cm-1": 508, "symmetry": "E", "allowed_in": "Raman and infrared", "gruneisen_parameter": 0.92, "slope_cm-1_per_GPa": 6.6, "kinetic_energy_and_motion": "O 54%, F 42%; stretches Co–F"}, {"frequency_cm-1": 552, "symmetry": "A", "allowed_in": "Raman and infrared", "gruneisen_parameter": 0.7, "slope_cm-1_per_GPa": 5.5, "kinetic_energy_and_motion": "O 99%"}, {"frequency_cm-1": 577, "symmetry": "A", "allowed_in": "Raman and infrared", "gruneisen_parameter": 0.56, "slope_cm-1_per_GPa": 4.6, "kinetic_energy_and_motion": "O 95%; stretches Sb–O"}, {"frequency_cm-1": 582, "symmetry": "E", "allowed_in": "Raman and infrared", "gruneisen_parameter": 0.55, "slope_cm-1_per_GPa": 4.5, "kinetic_energy_and_motion": "O 94%; stretches Sb–O"}, {"frequency_cm-1": 713, "symmetry": "E", "allowed_in": "Raman and infrared", "gruneisen_parameter": 0.27, "slope_cm-1_per_GPa": 2.7, "kinetic_energy_and_motion": "O 93%; stretches Sb–O"}, {"frequency_cm-1": 716, "symmetry": "A", "allowed_in": "Raman and infrared", "gruneisen_parameter": 0.32, "slope_cm-1_per_GPa": 3.2, "kinetic_energy_and_motion": "O 93%; stretches Sb–O"}], "bulk_modulus_GPa": 71, "percent_change_of_axes_for_1_percent_of_volume": {"a": 0.37, "c": 0.26}}, "structure": {"cell": {"a": 11.527, "c": 7.123}, "sites": [["Co", "9b", 0.0004, 0.5031, 0], ["Sb", "3a", 0, 0, 0.3226], ["Sb", "9b", 0.0954, 0.2143, 0.8965], ["O", "9b", 0.0667, 0.1656, 0.1686], ["O", "9b", 0.1666, 0.0928, 0.8364], ["F", "9b", 0.0161, 0.2552, 0.533], ["F", "9b", 0.0934, 0.6853, 0.1306]], "relaxed_in": "r²SCAN+U (U = 2.3 eV on Co)", "starting_structure": "a measured one from the Crystallography Open Database"}, "ground_state": {"method": "r²SCAN+U", "program": "dft", "energy_above_hull_meV_per_atom": 0, "magnetic_order": "antiferromagnetic"}, "notes_on_the_results": {"notes": ["A separate calculation of its harmonic spectrum, by frozen waves, found no imaginary mode at its own wavevectors.", "The remaining notes are on the crystal's structure and ground state.", "The crystal's relaxation began in space group I-43m with 19 atoms in the primitive cell, and didn't keep that symmetry."]}, "run_times": {"this_property": ["r²SCAN+U relaxation in a fixed cell, 5 runs (38 atoms, 81 k-points, spin-polarised): from 73 s (1 step) to 4.8 min (6 steps) on 16 vCPUs (AMD EPYC), summing to 16 min.", "r²SCAN+U finite-difference Γ-point phonons with their ground state, 3 runs (38 atoms, 32 k-points, spin-polarised): 30 to 44 min each on 16 vCPUs (AMD EPYC), summing to 1.8 h.", "Together these used 33 vCPU-hours."]}}